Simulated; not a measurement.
{"defect": "a vacancy of O", "passivant": "H", "place": "1.1 Å into the amorphous Al₂O₃ from interface 1, SnO(001) under amorphous Al₂O₃", "stack": "amorphous Al₂O₃ on SnO(001)", "series": ["the passivants of one O vacancy (at O179, a vacancy of O) in a stack of amorphous Al₂O₃ on SnO(001), by the passivant"], "model": "The clean cell has 221 atoms and is 10.7 × 10.7 Å in the plane. It repeats 15 Å of SnO and 13 Å of amorphous Al₂O₃, with no vacuum. The periodic stack has 15 Å of SnO(001), at its own lattice, and 13 Å of amorphous Al₂O₃, with two abrupt interfaces and no hydrogen. The glass was melted and quenched between the crystal's faces, with springs to keep the crystal whole, on the learned potential NEP89, and then annealed on the learned potential PET-MAD, while a restraint kept the layers from polarising along the normal. This one was chosen from 8 that r²SCAN+rVV10 relaxed, by their energies, gaps, built-in fields and odd coordinations. r²SCAN+rVV10 aged it by keeping whichever of 350 local disturbances lowered it, and relaxed its atoms and its period. Every Sn keeps its four O neighbours, and the outer ones' lone pairs face the glass. Three of those bond to Al, at 2.65 to 2.96 Å, and no other bond crosses. The disorder of so small a cell leaves a built-in field of about 0.2 V/nm in the SnO, in r²SCAN+rVV10. It is one model of many possible local structures.", "method": "Plane-wave PAW DFT in our DFT code, with waves that fade out about a cutoff of 510 eV and end at 561, the one k-point (¼, ¼, ¼) and 0.01 eV of Gaussian smearing. The meta-GGA r²SCAN and the screened hybrid HSE06 each relaxed all the atoms, at a fixed lattice. In this stack r²SCAN has rVV10 and HSE06 has D3(BJ), and the others have no dispersion. The learned potential PET-MAD, which knows no charge, relaxed 48 starts of the bare defect and 48 with the passivant, and proposed their forms. Rough neutral single points, and then the relaxed states' orbitals, suggested which charges could be stable with the Fermi level between about -1.6 and 2.4 eV on HSE06's scale below. No charge past ±4 was tried, nor past ±2 in a cell that differs from the clean one only by an O atom or an added H. r²SCAN relaxed the likeliest forms, and any that were built by rule, with the charge +2, +1 or 0 when bare and +2, +1, 0 or −1 with the passivant. In each charge that the bare defect or the passivated one held, it also relaxed any new form among the lowest two that another learned potential found from those forms and 32 or more distortions. For the bare and the passivated defect that search had two rounds, whose starts and forms are counted together, repeats included. The second had more and other distortions, and handed up to twice as many forms to r²SCAN. HSE06 relaxed the lowest of them, and further starts. Each charge's lowest state was then solved again with a free spin and a search for lower electronic states. A charge counts only if it stays at the defect, and its periodic images are removed by this study's own solution of Komsa and Pasquarello's model for layered dielectrics. The single points are only of the charges that HSE06 holds. So small a cell can't show a shallow level. A layer's band edges are calculated apart, in the same functional on a k-mesh, and lined up by the potential at its inner atoms. They are the bulk material's, and lack a thin layer's confinement, though a monolayer's are those of the lone sheet. A crystal's have r²SCAN's shift from spin–orbit coupling, which nothing else has, and a glass's lie in the tails of its bands. No energy has vibrations or temperature.", "known_errors": "Against 10 measured activation energies of H₂'s reaction with dangling bonds and of the H's loss, with zero-point terms, HSE06 was 0.35 eV off on average (16% of their size). That missed our marks, but beat predicting no change between like cases. The others' mean misses were: HISS 0.36 eV (17%), r²SCAN 0.39 eV (18%). At the Si and Ge of a channel, its barriers counted from H₂ in the gas were on average 0.33 eV too low (21%), and its energies to free an H atom 0.48 eV too high (18%). Some of the measured barriers count from H₂ dissolved in the oxide, which could move that first error by 0.1 eV (6%) either way. Those are all in Si, SiGe, SiC or SiO₂, and no other material's, passivant's or step's energy was checked. r²SCAN's anharmonic X–H stretches were on average 2.6% from 12 measured ones, some of them on free surfaces. That failed our check, as it did no better between like cases than predicting no change. Against 10 measured levels of dangling bonds at Si and SiC under SiO₂, HSE06 was 0.58 eV off on average (28% of the gap). That failed our check, as it did no better between like cases than predicting no change. On Si its +1/0 levels were on average 0.31 eV too low (28%), and its 0/−1 levels 0.13 eV too high (12%). On SiC those of a C adatom over a second-layer C, which may not be the measured centre, were 2.01 eV too high (62%). Against 46 measured levels of main-group defects in bulk crystals, placed in the middle of such stacks' channels, HSE06 gave a value for 43, and was 0.13 eV off on average (7% of the gap). That missed our marks, but beat predicting no change between like cases. Against 24 measured levels of transition metals placed likewise, HSE06 was 0.18 eV off on average (13% of the gap). That passed our check. Against 9 measured levels in insulators, which are less surely assigned, HSE06 gave a value for 7, and was 0.54 eV off on average (8% of the insulator's calculated gap), mostly too low. That missed our marks, but beat predicting no change between like cases. Against 36 measured valence offsets at insulators, HSE06 was 0.73 eV off on average (36% of their size), mostly too low. That missed our marks, but beat predicting no change between like cases. HSE06's isotropic hyperfine couplings were a median of 22% from 9 measured ones. That missed our marks, but beat predicting no change between like cases. A 4×4 k-mesh moved r²SCAN's formation energies of seven defects by up to 0.03 eV (about 1%) in a stack on Si that is 12 Å wide, and a Si vacancy's by 0.18 eV (about 5%) in one of 11 Å. The search for forms had one round unless the method says two, and it can miss a lower one, above all in a glass. After one round, a harder search put some charge over 0.1 eV lower in r²SCAN in 18 of 70 random defects, by 0.55 eV on average (19% of those formation energies) and up to 1.3. After two, a third round did so in 8 of 50 others, by 0.47 eV on average (23% of those formation energies) and up to 1.0. A state with fewer than two unpaired electrons had our DFT code's light search for lower electronic states, and its standard one lowered none of 180 such states. In 139 defects, VASP's r²SCAN levels on the same structures differed by 0.02 eV on average (0.8% of the first layer's HSE06 gap). In 73 cases drawn at random, a wider search from another seed found a passivated form over 0.1 eV lower in r²SCAN for 21, by up to 3.44 eV (74% of its binding energy). In 69 cases, VASP's r²SCAN binding energy on the same structures differed by 0.03 eV on average (0.5%).", "notes": ["The lone interstitial: In HSE06's charge +1 it brings the new bond O148–H222.", "At a level outside the gap of SnO, one of the two charges would in time give its carrier to those bands. It stays at the defect here, since this thin cell's gap is wider or its own atoms hold it.", "Bare: No vacancy was annealed. An ionic glass can close up around an ionised one, so charge +2 may reach lower forms, which would raise its levels. In two bulk cells of amorphous IGZO, anneals gained 0.5 to 0.9 eV, though much of that may have been the glass's own ageing.", "Bare: The defect may have further levels in its own layer's wider gap, since a charge whose orbital lies in the bands of SnO can't be kept on it here.", "With the passivant: In r²SCAN charge +1 lies 0.27 eV lower, by its relaxation alone, once the defect has moved to a site nearby, which isn't counted here.", "With the passivant: The defect may have further levels in its own layer's wider gap, since a charge whose orbital lies in the bands of SnO can't be kept on it here."], "conventions": "Edges, levels and orbitals count from each functional's own valence edge of SnO, where that layer comes nearest to the bare defect, though a lone interstitial inside that layer counts from the edge at its own place. A built-in field makes that edge vary with depth, which moves any energy that changes the charge. A binding energy is what it takes to remove the passivant, and a reaction energy is negative where passivation gives energy off. An energy at an edge or at mid-gap has the Fermi level there in SnO, and each defect in its lowest held charge. Atoms keep their numbers in the clean stack, added ones follow those, and z runs across the layers. Each near atom is at its periodic image nearest the defect, so a bond may cross the cell's edge. An IAO charge is an atom's charge in our DFT code's intrinsic atomic orbitals.", "band_edges_eV": {"HSE06": {"SnO": {"valence": 0.0, "conduction": 0.24}, "amorphous Al₂O₃": {"valence": -2.99, "conduction": 2.45}}, "HISS": {"SnO": {"valence": 0.0, "conduction": 0.4}, "amorphous Al₂O₃": {"valence": -3.59, "conduction": 2.92}}, "TASK": {"SnO": {"valence": 0.0, "conduction": 0.43}, "amorphous Al₂O₃": {"valence": -2.57, "conduction": 3.54}}, "r²SCAN": {"SnO": {"valence": 0.0, "conduction": -0.01}, "amorphous Al₂O₃": {"valence": -2.33, "conduction": 1.97}}, "G₀W₀ from HSE06, in the bulk crystal, on HSE06's scale, with no like correction to the defect's levels": {"known_error": "G₀W₀'s edges aren't shown to be better than the hybrids'. It has no vertex terms or vibrations, its gap of Si is 1.41 eV, or 26% over the 1.12 measured at room temperature, and a start from r²SCAN made seven crystals' gaps 6 to 15% narrower.", "SnO": {"valence": -0.73, "conduction": 0.07}}}, "binding_energy_eV": {"against a free H atom": {"with both in charge +1": {"HSE06": 4.02, "HISS": 4.02, "r²SCAN": 4.01}, "with both in charge 0": {"HSE06": 1.96, "HISS": 1.93, "r²SCAN": 2.31}, "at the valence edge": {"HSE06": 3.31, "HISS": 3.42, "r²SCAN": 3.32}, "at mid-gap": {"HSE06": 3.19, "HISS": 3.22, "r²SCAN": 3.32}, "at the conduction edge": {"HSE06": 3.07, "HISS": 3.02, "r²SCAN": 3.32}}, "against interstitial H, as found at one place 4.9 Å into the amorphous Al₂O₃": {"at the valence edge, where HSE06 gives that the charge +1": {"HSE06": 0.49, "r²SCAN": 0.72}, "at mid-gap, where HSE06 gives that the charge +1": {"HSE06": 0.49, "r²SCAN": 0.72}, "at the conduction edge, where HSE06 gives that the charge +1": {"HSE06": 0.49, "r²SCAN": 0.72}}}, "reaction_energy_at_mid-gap_eV": {"exchanging atoms with H₂ molecules": {"HSE06": -0.93, "HISS": -0.96, "r²SCAN": -0.99}}, "effect on the gap of SnO": {"bare, it is neutral across the gap; with the passivant, it has the charge +1 across the gap, as a fixed charge or an ionised donor": ["HSE06", "HISS", "TASK"]}, "lowest_held_charges_as_the_Fermi_level_rises_through_that_gap": {"bare": {"HSE06": ["0"], "HISS": ["0"], "TASK": ["0"], "r²SCAN": ["0"]}, "passivated": {"HSE06": ["+1"], "HISS": ["+1"], "TASK": ["+1"], "r²SCAN": ["+1"]}}, "charge_transition_levels_eV": {"bare": {"+1/0": {"HSE06": -0.71, "HISS": -0.6, "TASK": -0.54, "r²SCAN": -0.69}}, "passivated": {"+1/0, which are never the lowest together in HSE06": {"HSE06": 1.35, "HISS": 1.49, "TASK": 1.17, "r²SCAN": 1.02}, "+1/−1": {"HSE06": 0.92, "HISS": 0.99, "TASK": 0.71, "r²SCAN": 0.72}, "0/−1, which are never the lowest together in HSE06": {"HSE06": 0.49, "HISS": 0.49, "TASK": 0.26, "r²SCAN": 0.42}}}, "agreement_of_the_functionals": {"spread_of_the_binding_energy_at_mid-gap": "0.13 eV, or 4% of HSE06's binding energy", "all_give_the_reaction_with_the_elements_one_sign": true}, "bare_at_mid-gap_in_HSE06": [{"charge": "0", "net_spin_moment_mu_B": 0, "atoms": [{"atom": "Al136", "bonds_angstrom": {"O199": 1.771, "O178": 1.835, "O215": 1.894, "Al131": 2.576}, "bond_angles_degrees": [84.8, 97.4, 97.6, 98.2, 123.9, 144.8], "iao_charge": 0.89, "iao_charge_in_the_clean_stack": 1.35}, {"atom": "Al131", "bonds_angstrom": {"O209": 1.818, "O189": 1.885, "O216": 1.902, "Al136": 2.576}, "bond_angles_degrees": [84.9, 84.9, 102.7, 104.3, 124.1, 131.5], "iao_charge": 0.94, "iao_charge_in_the_clean_stack": 1.35}, {"atom": "Al99", "bonds_angstrom": {"O184": 1.73, "O189": 1.779, "O203": 1.78, "O209": 1.814}, "bond_angles_degrees": [88.2, 89.4, 106.3, 112.2, 128.1, 132.3], "iao_charge": 1.38, "iao_charge_in_the_clean_stack": 1.35}, {"atom": "O151", "bonds_angstrom": {"Al103": 1.722, "Al142": 1.803, "Al110": 1.817}, "bond_angles_degrees": [93.1, 121.4, 132.2], "iao_charge": -0.92, "iao_charge_in_the_clean_stack": -0.9}, {"atom": "Al110", "bonds_angstrom": {"O186": 1.777, "O192": 1.785, "O198": 1.804, "O151": 1.817}, "bond_angles_degrees": [86.5, 91.6, 110.7, 114.2, 120.3, 128.5], "iao_charge": 1.39, "iao_charge_in_the_clean_stack": 1.35}, {"atom": "O152", "bonds_angstrom": {"Al145": 1.765, "Al120": 1.83, "Al122": 1.84}, "bond_angles_degrees": [97.7, 98.0, 149.7], "iao_charge": -0.92, "iao_charge_in_the_clean_stack": -0.87}, {"atom": "O213", "bonds_angstrom": {"Al108": 1.653, "Al104": 1.691}, "bond_angles_degrees": [157.3], "iao_charge": -0.96, "iao_charge_in_the_clean_stack": -0.92}, {"atom": "Al119", "bonds_angstrom": {"O200": 1.723, "O188": 1.788, "O177": 1.804, "O181": 1.812}, "bond_angles_degrees": [89.4, 100.7, 106.3, 111.0, 115.4, 126.9], "iao_charge": 1.35, "iao_charge_in_the_clean_stack": 1.34}], "distances_across_the_defect_angstrom": {"Al136–Al131": 2.58}, "new_bonds_angstrom": {"Al110–O151": 1.82, "Al131–Al136": 2.58}, "broken_bonds_angstrom": {"Al99–O151": 3.38, "Al110–O152": 2.88, "Al110–O213": 3.29, "Al119–O160": 2.59}, "largest_move_of_a_host_atom_angstrom": {"within 5 Å": 0.48, "beyond": 0.97}, "localised_orbitals": [{"eV": -1.54, "spin": "both", "filling": 1.0, "share_on_the_near_atoms": 0.64, "largest_shares": {"Al136": 0.2, "Al131": 0.2, "Sn48": 0.06, "O160": 0.04}}], "included_correction_for_periodic_images_eV": 0.0}], "passivated_in_HSE06": [{"charge": "+1", "net_spin_moment_mu_B": 0, "atoms": [{"atom": "H222", "bonds_angstrom": {"Al136": 1.693, "Al131": 1.736}, "bond_angles_degrees": [113.3], "iao_charge": -0.24}, {"atom": "Al99", "bonds_angstrom": {"O184": 1.77, "O203": 1.791, "O189": 1.797, "O151": 1.811}, "bond_angles_degrees": [85.5, 103.4, 112.7, 115.6, 118.8, 121.1], "iao_charge": 1.37, "iao_charge_in_the_clean_stack": 1.35}, {"atom": "O209", "bonds_angstrom": {"Al131": 1.664, "Al130": 1.734}, "bond_angles_degrees": [139.4], "iao_charge": -0.94, "iao_charge_in_the_clean_stack": -0.93}, {"atom": "Al119", "bonds_angstrom": {"O200": 1.716, "O181": 1.785, "O177": 1.793, "O188": 1.801}, "bond_angles_degrees": [90.8, 105.7, 106.1, 109.3, 111.7, 130.0], "iao_charge": 1.36, "iao_charge_in_the_clean_stack": 1.34}, {"atom": "O160", "bonds_angstrom": {"Al121": 1.779, "Al112": 1.81, "Al136": 2.063}, "bond_angles_degrees": [97.5, 110.0, 138.4], "iao_charge": -0.89, "iao_charge_in_the_clean_stack": -0.91}], "new_bonds_angstrom": {"Al131–H222": 1.74, "Al136–O160": 2.06, "Al136–H222": 1.69}, "broken_bonds_angstrom": {"Al99–O209": 2.94, "Al119–O160": 2.97}, "largest_move_of_a_host_atom_angstrom": {"within 5 Å": 0.65, "beyond": 0.23}, "included_correction_for_periodic_images_eV": -0.03, "near_atoms_angstrom": {"H222": [-0.15, 0.04, 0.09], "Al131": [0.59, 1.15, 1.2], "Al136": [-1.06, -1.16, 0.86], "O160": [0.64, -1.69, 1.9], "O189": [-0.52, 0.74, 2.55], "O216": [2.3, 0.62, 1.56], "O209": [0.18, 2.73, 0.88], "O199": [-1.58, -2.5, -0.15], "O215": [-3.01, -0.56, 0.38], "Sn48": [-1.47, 1.17, -2.77], "Al121": [2.13, -0.91, 2.48], "O178": [-1.72, -1.7, 2.41], "Sn46": [1.35, -1.52, -2.76], "O90": [-0.07, -0.18, -3.86], "Al142": [-1.88, -0.24, 3.59], "Al124": [-3.43, -2.18, -0.41], "Al112": [-0.17, -2.58, 3.25], "Al130": [-1.03, 3.89, 1.31], "Al99": [-0.44, 2.13, 3.68], "O188": [3.28, -2.23, 2.3], "O203": [-1.04, 3.75, 3.2], "O184": [1.2, 2.45, 4.25], "O151": [-1.46, 1.11, 4.78], "Al119": [2.55, -3.84, 2.65], "O177": [1.24, -3.54, 3.84], "O200": [2.57, -4.86, 1.28], "O181": [3.84, -4.8, 3.42]}}, {"charge": "0", "net_spin_moment_mu_B": 1, "atoms": [{"atom": "H222", "bonds_angstrom": {"Al131": 1.745, "Al136": 1.749}, "bond_angles_degrees": [124.1], "iao_charge": -0.24}, {"atom": "Al131", "bonds_angstrom": {"O209": 1.742, "H222": 1.745, "O216": 1.851}, "bond_angles_degrees": [104.2, 113.1, 114.4], "iao_charge": 0.85, "iao_charge_in_the_clean_stack": 1.35}, {"atom": "Al110", "bonds_angstrom": {"O186": 1.756, "O192": 1.783, "O198": 1.858, "O152": 1.861}, "bond_angles_degrees": [83.9, 104.2, 109.0, 115.1, 117.2, 120.0], "iao_charge": 1.36, "iao_charge_in_the_clean_stack": 1.35}, {"atom": "O213", "bonds_angstrom": {"Al108": 1.686, "Al104": 1.73}, "bond_angles_degrees": [143.8], "iao_charge": -0.93, "iao_charge_in_the_clean_stack": -0.92}, {"atom": "Al119", "bonds_angstrom": {"O200": 1.722, "O181": 1.794, "O177": 1.8, "O188": 1.81}, "bond_angles_degrees": [90.1, 105.9, 107.9, 108.8, 110.9, 129.4], "iao_charge": 1.36, "iao_charge_in_the_clean_stack": 1.34}, {"atom": "O160", "bonds_angstrom": {"Al121": 1.76, "Al112": 1.808, "Al136": 1.972}, "bond_angles_degrees": [97.7, 115.6, 127.0], "iao_charge": -0.89, "iao_charge_in_the_clean_stack": -0.91}, {"atom": "O189", "bonds_angstrom": {"Al142": 1.823, "Al99": 1.847, "Al136": 1.896}, "bond_angles_degrees": [96.0, 100.3, 163.7], "iao_charge": -0.92, "iao_charge_in_the_clean_stack": -0.92}], "new_bonds_angstrom": {"Al131–H222": 1.75, "Al136–O160": 1.97, "Al136–O189": 1.9, "Al136–H222": 1.75}, "broken_bonds_angstrom": {"Al110–O213": 2.36, "Al119–O160": 2.9, "Al131–O189": 2.74}, "largest_move_of_a_host_atom_angstrom": {"within 5 Å": 0.88, "beyond": 0.29}, "hirshfeld_spins": {"Al131": 0.51}, "hyperfine_couplings_MHz": [{"atom": "Sn44", "isotope": "Sn-119", "isotropic": -1521.1, "principal_values": [-1563.7, -1513.8, -1485.8]}, {"atom": "Sn45", "isotope": "Sn-119", "isotropic": -999.9, "principal_values": [-1025.2, -996.0, -978.3]}, {"atom": "Al131", "isotope": "Al-27", "isotropic": 939.5, "principal_values": [904.8, 906.7, 1006.9]}, {"atom": "Al136", "isotope": "Al-27", "isotropic": 86.5, "principal_values": [81.4, 81.5, 96.7]}], "included_correction_for_periodic_images_eV": -0.01}, {"charge": "−1", "net_spin_moment_mu_B": 0, "atoms": [{"atom": "H222", "bonds_angstrom": {"Al136": 1.722, "Al131": 1.793}, "bond_angles_degrees": [131.6], "iao_charge": -0.25}, {"atom": "Sn44", "bonds_angstrom": {"O83": 2.169, "O87": 2.202}, "bond_angles_degrees": [77.5], "iao_charge": 0.56, "iao_charge_in_the_clean_stack": 0.9}, {"atom": "O86", "bonds_angstrom": {"Sn47": 2.07, "Sn37": 2.082, "Sn38": 2.115}, "bond_angles_degrees": [107.5, 110.7, 137.9], "iao_charge": -0.87, "iao_charge_in_the_clean_stack": -0.85}, {"atom": "O89", "bonds_angstrom": {"Sn43": 2.085, "Sn37": 2.109, "Sn34": 2.119}, "bond_angles_degrees": [110.3, 114.5, 123.1], "iao_charge": -0.86, "iao_charge_in_the_clean_stack": -0.84}, {"atom": "Al119", "bonds_angstrom": {"O200": 1.722, "O181": 1.798, "O177": 1.799, "O188": 1.807}, "bond_angles_degrees": [89.9, 105.9, 107.2, 109.6, 111.1, 129.0], "iao_charge": 1.36, "iao_charge_in_the_clean_stack": 1.34}, {"atom": "O160", "bonds_angstrom": {"Al121": 1.758, "Al112": 1.803, "Al136": 1.969}, "bond_angles_degrees": [97.7, 117.5, 124.9], "iao_charge": -0.89, "iao_charge_in_the_clean_stack": -0.91}, {"atom": "Al131", "bonds_angstrom": {"O209": 1.777, "H222": 1.793, "O216": 1.919}, "bond_angles_degrees": [97.4, 106.7, 108.0], "iao_charge": 0.7, "iao_charge_in_the_clean_stack": 1.35}, {"atom": "O189", "bonds_angstrom": {"Al142": 1.802, "Al99": 1.829, "Al136": 1.888}, "bond_angles_degrees": [97.5, 102.0, 160.5], "iao_charge": -0.92, "iao_charge_in_the_clean_stack": -0.92}], "new_bonds_angstrom": {"Al131–H222": 1.79, "Al136–O160": 1.97, "Al136–O189": 1.89, "Al136–H222": 1.72}, "broken_bonds_angstrom": {"Sn44–O86": 3.31, "Sn44–O89": 3.24, "Al119–O160": 2.87, "Al131–O189": 2.95}, "largest_move_of_a_host_atom_angstrom": {"within 5 Å": 1.09, "beyond": 0.59}, "included_correction_for_periodic_images_eV": -0.14}], "hydrogen's_vibrations_in_r²SCAN": {"charge": "+1", "harmonic_modes_of_its_H_with_all_other_atoms_held_per_cm": [751, 1272, 1600], "their_zero_point_energy_eV": {"H": 0.225, "D": 0.159}}, "higher_forms_with_the_passivant": {"charge +1": {"HSE06": [{"eV_higher": 0.09, "net_spin_moment_mu_B": 0, "new_bonds_angstrom": {"Al131–H222": 1.69, "Al136–O160": 2.05, "Al136–O189": 2.21, "Al136–H222": 1.79}, "broken_bonds_angstrom": {"Al119–O160": 2.96}}], "r²SCAN": [{"eV_higher": 0.09, "net_spin_moment_mu_B": 0, "new_bonds_angstrom": {"Al131–H222": 1.69, "Al136–O160": 2.04, "Al136–O189": 2.22, "Al136–H222": 1.79}, "broken_bonds_angstrom": {"Al119–O160": 2.95}}, {"eV_higher": 0.69, "net_spin_moment_mu_B": 0, "new_bonds_angstrom": {"Al131–Al136": 2.6, "O209–H222": 0.97}, "broken_bonds_angstrom": {"Al99–O209": 3.07, "Al119–O160": 2.59}}, {"eV_higher": 1.04, "net_spin_moment_mu_B": 0, "new_bonds_angstrom": {"Al110–O151": 1.82, "Al131–Al136": 2.51, "Al131–O160": 1.86, "O209–H222": 0.97}, "broken_bonds_angstrom": {"Al99–O151": 3.4, "Al110–O152": 2.83, "Al110–O213": 3.28, "Al119–O160": 2.98, "Al131–O209": 2.77}}, {"eV_higher": 1.31, "net_spin_moment_mu_B": 0, "new_bonds_angstrom": {"Al110–O151": 1.82, "Al131–Al136": 2.61, "O160–H222": 0.97}, "broken_bonds_angstrom": {"Al99–O151": 3.34, "Al110–O152": 3.03, "Al110–O213": 3.27, "Al119–O160": 2.68}}, {"eV_higher": 1.6, "net_spin_moment_mu_B": 0, "new_bonds_angstrom": {"O160–H222": 1.0}, "broken_bonds_angstrom": {"Al99–O209": 2.95, "Al119–O160": 2.61}}, {"eV_higher": 1.68, "net_spin_moment_mu_B": 0, "new_bonds_angstrom": {"Al110–O151": 1.82, "Al131–Al136": 2.56, "O199–H222": 0.97}, "broken_bonds_angstrom": {"Al99–O151": 3.38, "Al110–O152": 2.88, "Al110–O213": 3.28, "Al119–O160": 2.67, "Al124–O199": 3.21}}, {"eV_higher": 2.02, "net_spin_moment_mu_B": 0, "new_bonds_angstrom": {"Al110–O151": 1.82, "Al131–Al136": 2.47, "O216–H222": 0.97}, "broken_bonds_angstrom": {"Al99–O151": 3.45, "Al110–O152": 2.76, "Al110–O213": 3.24, "Al119–O160": 2.8, "Al131–O216": 2.73}}]}, "charge 0": {"r²SCAN": [{"eV_higher": 0.27, "net_spin_moment_mu_B": 1, "new_bonds_angstrom": {"Al131–H222": 1.87, "Al136–H222": 1.64}}, {"eV_higher": 0.31, "net_spin_moment_mu_B": 1, "new_bonds_angstrom": {"Al131–H222": 1.61, "Al136–O160": 1.99, "Al136–O189": 1.93}, "broken_bonds_angstrom": {"Al110–O213": 2.6, "Al119–O160": 2.89, "Al131–O189": 2.55}}]}, "charge −1": {"r²SCAN": [{"eV_higher": 0.49, "net_spin_moment_mu_B": 0, "new_bonds_angstrom": {"Al131–H222": 1.71}}, {"eV_higher": 0.56, "net_spin_moment_mu_B": 0, "new_bonds_angstrom": {"Al121–O189": 2.1, "Al131–H222": 1.67, "Al136–O160": 1.94}, "broken_bonds_angstrom": {"Al131–O189": 2.32, "Al136–O215": 2.94}}]}}, "charges_tried_and_not_held_with_the_passivant": {"r²SCAN": {"+2": "a hole lay in the stack's own filled states, wholly or in part"}}, "run_times": ["r²SCAN relaxation in our DFT code (221 atoms): 80 s on 16 vCPUs (AMD EPYC).", "search of the defect's forms with the learned potential PET-MAD, 6 runs (220 to 222 atoms): 183 to 308 s each on 16 vCPUs (AMD EPYC, Intel Xeon).", "r²SCAN single point with a search for lower states in our DFT code (221 atoms): 106 s on 16 vCPUs (AMD EPYC).", "r²SCAN rough single points on the proposed forms in our DFT code, 15 runs (220 to 222 atoms): 61 to 310 s each on 16 vCPUs (AMD EPYC, AMD EPYC 9755, Intel Xeon, Intel Xeon 6975P-C).", "r²SCAN relaxation in our DFT code, 81 runs (220 to 222 atoms): 11 to 37 s each on one H100.", "relaxations with a learned potential, and not DFT, 15 runs (220 to 222 atoms): 4 to 20 s each on one shared H100.", "r²SCAN single point with a search for lower states in our DFT code, 9 runs (220 to 222 atoms): 12 to 16 s each on one H100.", "HSE06 relaxation in our DFT code (221 atoms): 338 s on 16 vCPUs (AMD EPYC).", "HSE06 single point with a search for lower states in our DFT code (221 atoms): 36 s on one H200.", "HSE06 relaxation in our DFT code, 11 runs (220 to 222 atoms): 17 to 37 s each on one H100.", "HSE06 single point with a search for lower states in our DFT code, 8 runs (220 to 222 atoms): 35 to 38 s each on one H100.", "HISS single point with a search for lower states in our DFT code, 5 runs (220 to 221 atoms): 49 to 51 s each on one H100.", "HISS single point with a search for lower states in our DFT code (221 atoms): 60 s on one H200.", "TASK single point with a search for lower states in our DFT code, 5 runs (220 to 221 atoms): 11 to 15 s each on one H100.", "TASK single point with a search for lower states in our DFT code (221 atoms): 124 s on 16 vCPUs (AMD EPYC).", "single point with HSE06+D3(BJ) in our DFT code (4 atoms): 22 s on 16 vCPUs (Intel Xeon).", "r²SCAN displacements of hydrogen in our DFT code (221 atoms): 318 s on 16 vCPUs (AMD EPYC 9755)."]}